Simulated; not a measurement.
{"formula": "Ti5GaSb3", "space_group": "P6_3/mcm", "property": "optical response and colour of a metal", "method": {"name": "r²SCAN", "program": "dft", "known_error": "In our tests on 21 metals, its reflectance near 633 nm missed the measured one by 4 percentage points in the median, but by 19 to 28 in copper, TiN and AuAl₂, and in an earlier test by 38 in VN."}, "notes": ["The spectrum is that of independent particles, without local fields or spin–orbit coupling. The free electrons' damping isn't calculated, but taken as 0.1 eV. The transitions between bands are smeared by 0.1 eV, and their lifetimes, which would smooth peaks and dips, are left out.", "A reflectance is a flat surface's at normal incidence, and the colour is that of its mirror reflection in daylight. They and ε are means over polarisations. The film is free-standing and has that mean ε, and the sunlight is AM1.5G. The sphere is far smaller than the wavelength, and a value for a range is a mean over photon energy.", "The lowest plasmon is taken as the first energy at which ε₁ rises through zero with an ε₂ under 2, or under 5 if that zero is sharp. The strongest peak of energy loss can lie far higher. Over 8 eV ε₁ often grazes zero, so the plasmon can be many eV wide, and another zero could have counted. Its energy hasn't been tested against measurement."], "values": {"unscreened_plasma_energy_of_free_electrons_eV": 2.05, "least_unscreened_plasma_energy_over_polarisations_eV": 1.98, "polarisation_of_plasmon_and_onset": "none, as they are those of the mean ε", "lowest_plasmon_eV": 17.79, "interband_onset_eV": null, "reflectance_percent": {"450 nm": 44, "550 nm": 47, "633 nm": 51, "650 nm": 52}, "permittivity_at_633_nm": {"ε1": 0.65, "ε2": 18}, "interband_ε2": {"0.5 eV": 70, "0.75 eV": 59, "1 eV": 39, "1.25 eV": 31, "1.5 eV": 22, "2 eV": 17, "3 eV": 12, "5 eV": 12}, "colour_CIELAB": {"L*": 75, "a*": 0, "b*": 4, "C*": 4}, "sunlight_absorbed_by_an_opaque_piece_percent": 45, "daylight_through_a_10_nm_film_percent": 28, "width_of_hyperbolic_range_eV": 0.0, "absorption_of_a_small_sphere_in_water_um2_per_um3": {"400 to 700 nm": 16, "700 to 1350 nm": 5.5}, "mean_interband_ε2_from_800_to_2500_nm": 43}, "structure": {"cell": {"a": 8.205, "c": 5.503}, "sites": [["Ti", "4d", "1/3", "2/3", 0], ["Ti", "6g", 0.2687, 0, 0.25], ["Ga", "2b", 0, 0, 0], ["Sb", "6g", 0.6114, 0, 0.25]], "relaxed_in": "r²SCAN", "starting_structure": "a calculated one from the Open Quantum Materials Database"}, "ground_state": {"method": "r²SCAN", "program": "dft", "energy_above_hull_meV_per_atom": 0, "magnetic_order": "none"}, "notes_on_the_results": {"notes": ["The free electrons' plasma energy is 2.05 eV (2.0 across c and 2.2 along c). The mean ε₁ first rises through zero at 0.32 eV, but with an ε₂ of 105 that is too damped to count as a plasmon. The lowest zero that is sharp, or has little loss, is the plasmon at 17.79 eV.", "The mean ε₂ of the transitions between bands is already over 1 at 0.3 eV, the lowest energy that is looked at, so no onset is given. A clear window, in which it stays under 1 just above the plasmon, is looked for only where the plasmon lies under 5 eV.", "At 633 nm, depending on the polarisation, it reflects 52% across c and 49% along c, a contrast of 3 points.", "The absorption of a small sphere of it in water has no strong, clear peak between 0.5 and 5 eV, but rises to 39 μm² per μm³ by 5 eV. The sphere's plasmon needs ε₁ near −3.5 and a small ε₂.", "From 4.82 eV to 5.62 eV, ε₁ is negative for one polarisation and positive for another, and that is the widest of several such stretches. But to count as hyperbolic it has to be larger in size than ε₂ in both, and no such range is 0.05 eV wide. Within that stretch it comes nearest at 4.95 eV, where ε is 1.8 + 13i across c and −1.8 + 12i along c."]}, "run_times": {"this_property": ["r²SCAN single point with independent-particle optics (18 atoms, 216 k-points, 263 bands, k·p interpolation between the k-points): 3.1 min on 4 vCPUs (AMD EPYC)."]}}